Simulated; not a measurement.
{"material": "amorphous As₃₃Ge₉Si₉S₃₉.₇Se₉.₃", "family": "chalcogenide glasses", "design": {"Ge": 9, "As": 33, "Sb": 0, "Si": 9, "Ga": 0, "chalcogens": {"S": 81, "Se": 19}}, "nominal_atomic_percent": {"As": 33, "Ge": 9, "Si": 9, "S": 39.69, "Se": 9.31}, "method": "A learned potential (a NEP fitted to r²SCAN-D3) cooled 16 melts of about 400 atoms from 1400 K at 0.5 K/ps in LAMMPS. The melts were cooled under 0.1 GPa, which was then released. The densities and neighbours are the potential's, at 300 K, over the 16 that stayed amorphous. The mean coordination counts an atom's neighbours, which lie within 1.18 times the sum of the covalent radii. The neighbours are counted in the same way. The rest are means over small cells, which the potential quenched faster. r²SCAN-D3 in the DFT code relaxed the atoms without spin, in a cell whose volume the potential had set, and HSE06 was run on the result. A gap lies between a cell's highest filled and lowest empty levels at Γ. The gap without tail states leaves about four orbitals per hundred atoms out of each band. The formation energy is from the elements' crystals, with no correction. The quench is many orders of magnitude faster than any real melt's, and the glass has no hydrogen or pores, so a deposited film may be denser or lighter. This composition may crystallise or unmix when it is really melted. In tests r²SCAN-D3 lowered the potential's resting cells by 20 to 75 meV/atom, so the potential's structures are approximate.", "check_against_measurements": {"summary": "This method's density was compared with 44 bulk chalcogenide glasses. It was 5% low on average and 12% low at worst, and a change between any two was off by 4.4% (root mean square). Between like glasses of one series it did no better than keeping the volume of an atom constant. The error follows the composition, for a reason that is unchecked. Ge–As–Se glasses with at most 25% Ge and at least 60% Se were 6 to 10% too light and GeS₂ 12%, while selenides with 33 to 40% Ge were within 2%, glasses with Ga within about 3%, and tellurides 0 to 5% too light. The number density is the same quantity over the known mean mass, so it has the same errors. No deposited film was compared, and nor was any gap, formation energy or coordination number.", "properties": {"density": {"bar": "met", "least_change_taken_as_resolved": "13%"}, "number density": {"bar": "met", "least_change_taken_as_resolved": "13%"}}}, "density_g_per_cm3": {"mean": 3.083, "standard_error": 0.015}, "atoms_per_nm3": {"mean": 34.473, "standard_error": 0.165}, "mean_coordination": {"mean": 2.695, "standard_error": 0.002}, "formation_energy_ev_per_atom": {"mean": -0.202, "standard_error": 0.003}, "r2scan_gap_ev": {"mean": 0.76, "standard_error": 0.167}, "r2scan_gap_without_tail_states_ev": {"mean": 1.919, "standard_error": 0.035}, "hse06_gap_ev": {"mean": 1.115, "standard_error": 0.203}, "hse06_gap_without_tail_states_ev": {"mean": 2.431, "standard_error": 0.04}, "each_glass_density_g_per_cm3": [3.171, 3.005, 3.129, 3.087, 3.086, 3.143, 3.132, 3.123, 2.998, 3.105, 3.067, 3.068, 3.122, 3.115, 3.0, 2.984], "neighbours": {"As": {"As": {"number": 1.948, "distance_angstrom": 2.507}, "Ge": {"number": 0.114, "distance_angstrom": 2.481}, "Si": {"number": 0.004, "distance_angstrom": 2.374}, "S": {"number": 0.664, "distance_angstrom": 2.28}, "Se": {"number": 0.281, "distance_angstrom": 2.425}}, "Ge": {"As": {"number": 0.418, "distance_angstrom": 2.481}, "Ge": {"number": 0.042, "distance_angstrom": 2.558}, "Si": {"number": 0.009, "distance_angstrom": 2.687}, "S": {"number": 2.729, "distance_angstrom": 2.254}, "Se": {"number": 0.75, "distance_angstrom": 2.38}}, "Si": {"As": {"number": 0.016, "distance_angstrom": 2.374}, "Ge": {"number": 0.009, "distance_angstrom": 2.687}, "Si": {"number": 0.014, "distance_angstrom": 2.579}, "S": {"number": 3.667, "distance_angstrom": 2.135}, "Se": {"number": 0.318, "distance_angstrom": 2.289}}, "S": {"As": {"number": 0.552, "distance_angstrom": 2.28}, "Ge": {"number": 0.619, "distance_angstrom": 2.254}, "Si": {"number": 0.831, "distance_angstrom": 2.135}}, "Se": {"As": {"number": 0.997, "distance_angstrom": 2.425}, "Ge": {"number": 0.725, "distance_angstrom": 2.38}, "Si": {"number": 0.307, "distance_angstrom": 2.289}, "Se": {"number": 0.007, "distance_angstrom": 2.349}}}, "small_cells": {"asked": 6, "relaxed": 6, "with_hse06": 6, "whose_relaxation_ended_early": 0, "with_crystalline_order": 0}, "run_times": ["a learned potential's quench at 0.5 K/ps in LAMMPS, 4 melts to a run, 4 runs (399 to 401 atoms): 6,368 to 6,732 s each on 4 vCPUs (AMD EPYC).", "a learned potential's quench of 6 small cells in LAMMPS (78 atoms): 198 s on 4 vCPUs (AMD EPYC).", "r²SCAN-D3 relaxation, 6 runs (78 to 80 atoms): 105 to 546 s each on 16 vCPUs (AMD EPYC).", "r²SCAN-D3 single point, 6 runs (78 to 80 atoms): 7 to 18 s each on 16 vCPUs (AMD EPYC, Intel Xeon).", "HSE06 single point, 6 runs (78 to 80 atoms): 19 to 57 s each on 16 vCPUs (AMD EPYC, Intel Xeon)."]}